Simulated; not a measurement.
{"formula": "VCrRh6", "space_group": "P-6m2", "property": "magnetic ground state among collinear orders", "method": {"name": "r²SCAN", "program": "dft", "known_error": "On metals of V to Ni other than oxides and halides in our tests, it told rightly whether a magnet has a net moment or is an antiferromagnet in 82 of 96, made strong magnets' net moments 14% too large on average, and gave moments to 13 of 22 that have no magnetic order. Its competing phases and elements may have used any of our builds. Put on one zero, their energies agreed within 0.13 meV per atom in nine of ten, but about one magnetic run in fifty ended in another state."}, "notes": ["The moments are spins alone, and a site's is that within a sphere whose radius is about 0.4 of its atom's shortest bond.", "A label such as Rh2 counts that element's sites, in the structure's order.", "r²SCAN puts the magnetic metals Cr, Fe and Co too low in energy beside many of their compounds, so one that has been made can seem unstable, most of all where that element is among its competing phases.", "Plain r²SCAN's moments in the antiferromagnetic metals that we tested were about right where the measured ones are large, but 1 to 2 μB too high where those are about 2 μB or less. Plain r²SCAN also gives moments, small or large, to many metals that have no magnetic order."], "caution": "Some of these results are doubtful; see the notes after them.", "values": {"magnetic_order": "antiferromagnetic", "kind_of_order_is_decided_in_this_method": true, "net_moment_μB_per_formula_unit": 0.0, "site_moments_μB": {"Cr": [2.49, -2.49], "Rh2": [0.05, -0.05]}, "list_of_orders": [{"order": "the ground state's order (spins opposed in all of the Cr–Cr pairs at 4.28 Å and none at 5.38 Å)", "energy_meV_per_magnetic_atom": -92}, {"order": "spins opposed in all of the Cr–Cr pairs at 4.28 Å and 2/3 at 5.38 Å", "energy_meV_per_magnetic_atom": -39}, {"order": "parallel spins", "energy_meV_per_magnetic_atom": 0}, {"order": "spins opposed in none of the Cr–Cr pairs at 4.28 Å and 2/3 at 5.38 Å", "energy_meV_per_magnetic_atom": 47}]}, "structure": {"cell": {"a": 5.387, "c": 4.28}, "sites": [["V", "1a", 0, 0, 0], ["Cr", "1d", "1/3", "2/3", 0.5], ["Rh", "3j", 0.4981, 0.5019, 0], ["Rh", "3k", 0.8338, 0.1662, 0.5]], "relaxed_in": "r²SCAN", "starting_structure": "a calculated one from the Open Quantum Materials Database"}, "ground_state": {"method": "r²SCAN", "program": "dft", "energy_above_hull_meV_per_atom": 12}, "notes_on_the_results": {"notes": ["By their coarse meshes of k-points, the list's energies can be several meV off.", "Spins are opposed in all of the Cr–Cr pairs at 4.28 Å and in none at 5.39 Å. The spins form alternating (001) layers, 4.3 Å apart.", "This is the lowest state found from five collinear starts. The list's distances and energies, per Cr, are from rougher runs with fewer k-points, on the structure relaxed from parallel spins. With the two compared states relaxed and with the full k-points, this state lies 92 meV per Cr below parallel spins. The list leaves out the state without moments, which lies at +254."]}}